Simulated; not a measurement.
{"formula": "RbGaTe2", "space_group": "I4/mcm", "property": "orbital make-up of the electronic states", "method": {"name": "r²SCAN+rVV10, with Löwdin's projections of the states", "program": "our DFT code", "known_error": "In our tests on 61 crystals, our DFT code and VASP agreed within 0.05 eV on a centre and 1 point on a share nine times in ten, but another choice of orbitals often changes a share by 10 to 60% of itself, and typically moves a centre by 0.1 eV, or by 0.3 for an early metal's d and 0.7 for a metal's p."}, "notes": ["Our DFT code projects the states on free atoms' orbitals, made orthogonal by Löwdin's method, and our own script averages over energy, so counts and shares are approximate.", "A shell's centre is the mean energy of the middle 80% of its filled states, over all its element's atoms, and its marks are the means around their 10% and 90% points. Its count includes its share of the bonds, so a formally empty shell has one too.", "Energies are from the valence-band top, and states are counted down to −17 eV. A shell may have gaps between its marks, so its centre is a mean and needn't be a level. Weight in a distant band can pull a mark far out, and the centre too.", "The shares of the highest filled and the lowest empty state are means over any states that are degenerate with them. Those within 0.3 eV can differ, since a flatter band nearby can outweigh that state.", "The rest of the states lies in shells that aren't named, such as most elements' outer s, or in no orbital, as between the atoms. Most metals' empty p shells aren't projected on, so their neighbours' counts and shares take in part of that weight.", "These states are calculated without spin–orbit coupling, which would split Rb 4p and Te 5p.", "The remaining notes are on the crystal's structure and ground state.", "Without spin–orbit coupling, a narrow gap in r²SCAN+rVV10 of a compound of Sb, Te, Hg or Tl can be too wide as well as too narrow.", "With spin–orbit coupling a gap in r²SCAN+rVV10 is usually too narrow, so it needn't be nearer the real one than the gap without."], "structure": {"cell": {"a": 8.746, "c": 7.018}, "sites": [["Rb", "4a", 0, 0, 0.25], ["Ga", "4b", 0, 0.5, 0.25], ["Te", "8h", 0.161, 0.661, 0]], "relaxed_in": "r²SCAN+rVV10", "starting_structure": "a calculated one, made by putting other elements into a structure from the Materials Project or the Crystallography Open Database and relaxing it with the learned potential PET-OMat"}, "values": {"filled_shells": {"Rb 4p": {"electrons_per_atom": 6.0, "centre_eV": -11.09, "lower_mark_eV": -11.6, "upper_mark_eV": -10.6}, "Ga 4s": {"electrons_per_atom": 1.1, "centre_eV": -6.3, "lower_mark_eV": -11.3, "upper_mark_eV": -4.4}, "Ga 4p": {"electrons_per_atom": 1.9, "centre_eV": null, "lower_mark_eV": null, "upper_mark_eV": -1.2}, "Te 5s": {"electrons_per_atom": 1.7, "centre_eV": -10.27, "lower_mark_eV": -11.5, "upper_mark_eV": -6.7}, "Te 5p": {"electrons_per_atom": 4.6, "centre_eV": -1.61, "lower_mark_eV": -4.3, "upper_mark_eV": -0.5}}, "shares_within_0.3_eV_of_the_valence_band_top_percent": {"Te 5p": 95, "Ga 4p": 2, "Te 5s": 1, "the rest": 2}, "shares_within_0.3_eV_of_the_conduction_band_bottom_percent": {"Te 5p": 47, "Ga 4s": 41, "Ga 4p": 1, "the rest": 11}, "shares_of_the_highest_filled_state_percent": {"Te 5p": 97, "Ga 4p": 1, "the rest": 2}, "shares_of_the_lowest_empty_state_percent": {"Te 5p": 46, "Ga 4s": 43, "the rest": 11}}, "ground_state": {"method": "r²SCAN+rVV10", "program": "our DFT code", "energy_above_hull_meV_per_atom": 0, "magnetic_order": "none"}, "notes_on_the_results": {"notes": ["Part of Ga 4p lies far down, among the s bands, which pull its lower mark down to −10.7 eV, and can pull its centre too, which comes out at −4.29 eV, so neither is given as a value.", "The highest energy at which Rb 4p holds most of the states is −10.62 eV, with no empty range between that and the next filled states."]}, "run_times": {"this_property": ["Our DFT code, r²SCAN+rVV10 single point with density of states (8 atoms, 5×5×5 k-mesh, 10×10×10 k-mesh for the density of states): 10 s on 16 vCPUs (AMD EPYC)."]}}